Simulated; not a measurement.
{"formula": "BaAu6Al2Sn2", "space_group": "P-1", "property": "orbital make-up of the electronic states", "method": {"name": "r²SCAN, with Löwdin's projections of the states", "program": "our DFT code", "known_error": "In our tests on 61 crystals, our DFT code and VASP agreed within 0.05 eV on a centre and 1 point on a share nine times in ten, but another choice of orbitals often changes a share by 10 to 60% of itself, and typically moves a centre by 0.1 eV, or by 0.3 for an early metal's d and 0.7 for a metal's p."}, "notes": ["Our DFT code projects the states on free atoms' orbitals, made orthogonal by Löwdin's method, and our own script averages over energy, so counts and shares are approximate.", "A shell's centre is the mean energy of the middle 80% of its filled states, over all its element's atoms, and its marks are the means around their 10% and 90% points. Its count includes its share of the bonds, so a formally empty shell has one too.", "Energies are from the Fermi level, and states are counted down to −12 eV, or −17 for Ba 5p, Al 3p, Sn 5s and Sn 5p. A shell may have gaps between its marks, so its centre is a mean and needn't be a level. Weight in a distant band can pull a mark far out, and the centre too.", "Densities of states are of both spins, and are converged to about 5%, except beside narrow peaks and in dips. Those at the Fermi level are averaged over about 0.1 eV, so beside a steep edge they take in its tail.", "The rest of the states lies in shells that aren't named, such as most elements' outer s, or in no orbital, as between the atoms. Most metals' empty p shells aren't projected on, so their neighbours' counts and shares take in part of that weight.", "The empty d shell of Ba is projected on for the shares, and not for the counts.", "The d shell of Ba is wide enough to take in part of the neighbours' states, so its weight at the Fermi level can be too high.", "These states are calculated without spin–orbit coupling, which would split Au 5d, Ba 5p and Sn 5p."], "values": {"filled_shells": {"Ba 5p": {"electrons_per_atom": 6.0, "centre_eV": -14.12, "lower_mark_eV": -14.2, "upper_mark_eV": -14.0}, "Au 5d": {"electrons_per_atom": 9.7, "centre_eV": -5.0, "lower_mark_eV": -6.5, "upper_mark_eV": -3.6}, "Al 3p": {"electrons_per_atom": 2.3, "centre_eV": -3.99, "lower_mark_eV": -7.8, "upper_mark_eV": -0.6}, "Sn 5s": {"electrons_per_atom": 1.7, "centre_eV": -7.05, "lower_mark_eV": -9.6, "upper_mark_eV": -1.9}, "Sn 5p": {"electrons_per_atom": 2.8, "centre_eV": -3.09, "lower_mark_eV": -6.9, "upper_mark_eV": -0.5}}, "states_at_the_fermi_level_per_eV_per_atom": 0.33, "mean_states_per_eV_per_atom_in_ranges_from_the_fermi_level": {"−1.5 to 0 eV": 0.35, "−0.3 to 0 eV": 0.3, "0 to 0.3 eV": 0.4, "0 to 1.5 eV": 0.36}, "shares_at_the_fermi_level_percent": {"Sn 5p": 24, "Al 3p": 23, "Ba 5d": 11, "Au 5d": 11, "Sn 5s": 3, "the rest": 27}, "states_at_the_fermi_level_per_eV_per_atom_of_its_element": {"Ba 5d": 0.42, "Au 5d": 0.068, "Al 3p": 0.42, "Sn 5s": 0.063, "Sn 5p": 0.44}}, "structure": {"cell": {"a": 6.372, "b": 6.617, "c": 6.978, "alpha": 95.24, "beta": 116.21, "gamma": 95.21}, "sites": [["Ba", "1a", 0, 0, 0], ["Au", "2i", 0.0355, 0.483, 0.8167], ["Au", "2i", 0.2333, 0.0978, 0.641], ["Au", "2i", 0.4543, 0.787, 0.9185], ["Al", "2i", 0.1053, 0.7046, 0.5541], ["Sn", "2i", 0.4341, 0.5579, 0.2644]], "relaxed_in": "r²SCAN", "starting_structure": "a calculated one from the Alexandria database"}, "ground_state": {"method": "r²SCAN", "program": "our DFT code", "energy_above_hull_meV_per_atom": 87, "magnetic_order": "none"}, "notes_on_the_results": {"notes": ["Within 1.5 eV of the Fermi level the density of states, per eV and atom and averaged over about 0.1 eV, is highest (0.42) at +0.20 eV. Within 1.5 eV of the Fermi level it is lowest (0.29) at −0.30 eV."]}, "run_times": {"this_property": ["Our DFT code, r²SCAN single point with density of states, 2 runs (11 atoms, 252 k-points, 1,320-point k-mesh for the density of states): 60 to 76 s each on 16 vCPUs (AMD EPYC).", "Of these, the runs added for the analysis of the shells (methods run: r²SCAN) used 20 vCPU-minutes.", "Of these, the runs added for the analysis of the Fermi level (methods run: r²SCAN) used 16 vCPU-minutes.", "A calculation may also rest on runs that weren't added for it."]}}